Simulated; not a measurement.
{"material": "amorphous La₃₉Si₃₆Al₂₅ oxide", "nominal_atomic_percent": {"Al": 9.33, "La": 14.55, "O": 62.69, "Si": 13.43}, "how_its_cells_were_made": "The learned potential PET-MAD-S 1.6 cooled 6 melts of about 100 atoms (starting temperature 3700 to 4300 K) at 81 to 94 K/ps, with its pressure corrected to DFT's, to 45% of their starting temperature, and then to 300 K in a few ps. VASP, in r²SCAN+rVV10 without spin, then relaxed each glass's atoms and volume at 0 K. Springs kept the hot anions from pairing. So fast a quench leaves more disorder than a real glass has, and the composition may really crystallise or unmix.", "cells": 6, "density": {"method": "The volume that VASP's r²SCAN+rVV10 gave after the learned potential's quench.", "known_error": "It was 4% from the measured density (root mean square) in 45 oxide glasses and dense films.", "g_per_cm3": 4.35}, "thermal_conductivity": {"method": "Calculated by the harmonic theory of Allen and Feldman, in r²SCAN+rVV10 without spin, by our plane-wave PAW DFT code. That relaxed each cell's atoms again at its volume, to 0.003 eV/Å, and found its force constants by perturbation theory, at 500 eV and Γ. They were interpolated to 4×4×4 wavevectors, with the long-ranged forces of the Born charges. A mode's diffusivity sums its couplings to the others by the heat flux, and we gave that sum's delta function a Gaussian's standard deviation of 1.2 to 1.3 meV, which is four spacings of the lower half of the modes. The modes have Bose–Einstein statistics, and the structure is frozen at every temperature. Anharmonicity, the long free paths of sound waves, any electrons' heat and a film's interfaces are left out.", "known_error": "It usually reads low, and it failed its check on films. For about 55 bulk oxide glasses at room temperature, it gave a median 0.8 of the measured value, and 0.65 to 1.1 for eight in ten. About a quarter of those were measured as diffusivities, which we multiplied by our own heat capacities. For 19 oxide and nitride films the median was 0.8 too, but that range was 0.5 to 1.6, and it predicted the changes between one laboratory's films no better than assuming none. In–Zn and In–Ga–Zn oxides read 0.45 to 0.75, and no oxide of Hf or Zr could be checked. Other temperatures are nearly unchecked, and the cold values can be much lower still, as Si₃N₄'s was at 100 K.", "numerical_tests": "In tests on three to fourteen oxide cells each, other k-points, a higher cutoff or HSE06 moved the value at 300 K by under 2%. Twice the atoms moved Al₂O₃'s by 2%, and SiO₂'s by −1 ± 8%. VASP's force constants, with our own sum, agreed within 3% in two cells.", "at_300_k_w_per_m_k": 0.693, "its_standard_error_over_the_cells": 0.02, "by_cell_at_300_k_w_per_m_k": {"1": 0.683, "2": 0.681, "3": 0.768, "4": 0.667, "5": 0.701, "6": 0.656}, "thermal_diffusivity_at_300_k_mm2_per_s": 0.337, "by_temperature_w_per_m_k": {"100 K": 0.37, "150 K": 0.497, "200 K": 0.586, "250 K": 0.648, "300 K": 0.693, "400 K": 0.751, "500 K": 0.786, "600 K": 0.808}}, "minimum_thermal_conductivity": {"method": "Cahill and Pohl's formula, for comparison, with the speeds of sound from Voigt's averages of VASP's r²SCAN+rVV10 elastic constants. For those a learned potential proposed how the ions follow a strain.", "known_error": "For about 75 oxides and nitrides, the value at 300 K was a median 1.0 times the measured one, and 0.7 to 1.6 for eight in ten. Such cells' Young's moduli average about a fifth under the measured ones, so the speeds are probably a tenth low.", "longitudinal_and_transverse_speeds_km_per_s": [5.08, 2.65], "at_300_k_w_per_m_k": 0.89, "at_high_temperature_w_per_m_k": 1.0}, "thermodynamics": {"method": "Our harmonic sums over the same r²SCAN+rVV10 modes of our DFT code, at constant volume.", "known_error": "They weren't checked against measurements. They leave out anharmonicity, expansion, the glass transition and the configurational entropy.", "heat_capacity_j_per_g_k": {"100 K": 0.201, "150 K": 0.294, "200 K": 0.368, "250 K": 0.426, "300 K": 0.472, "400 K": 0.538, "500 K": 0.579, "600 K": 0.605}, "vibrational_entropy_at_300_k_j_per_k_and_mole_of_atoms": 18.6, "zero_point_energy_mev_per_atom": 81.3}, "vibrations": {"method": "Our sums over the same harmonic r²SCAN+rVV10 modes and Allen–Feldman diffusivities of our DFT code, with the cells pooled. A participation ratio is 1 where all atoms share a mode's energy equally.", "known_error": "They weren't checked against measurements. In four cells of various glasses, VASP's wavenumbers agreed within about 5 cm⁻¹ (root mean square). So small a cell describes the lowest band poorly, and overstates a localised mode's participation ratio.", "columns": ["per cent of the modes", "their mean diffusivity in mm²/s", "per cent of the conductivity at 300 K", "their mean participation ratio at Γ", "per cent of the infrared intensity at Γ, by the Born charges of every cell"], "by_wavenumber_per_cm": {"0 to 100": [9.5, 0.573, 23.0, 0.19, 1.2], "100 to 200": [17.3, 0.387, 27.5, 0.36, 8.1], "200 to 300": [14.9, 0.32, 18.2, 0.42, 9.0], "300 to 400": [12.2, 0.297, 12.3, 0.37, 7.5], "400 to 500": [11.3, 0.311, 10.4, 0.39, 12.5], "500 to 600": [7.4, 0.213, 4.0, 0.31, 5.1], "600 to 700": [5.2, 0.136, 1.4, 0.2, 5.8], "700 to 800": [4.9, 0.104, 0.8, 0.14, 8.7], "800 to 900": [5.5, 0.09, 0.6, 0.09, 13.8], "900 to 1000": [7.5, 0.161, 1.1, 0.14, 17.5], "1000 to 1100": [3.6, 0.186, 0.5, 0.1, 8.6], "1100 to 1200": [0.7, 0.087, 0.0, 0.03, 2.0]}}, "dielectric_response": {"method": "Perturbation theory in r²SCAN+rVV10 by our DFT code, on a shifted 2×2×2 mesh, with the ions' part from the harmonic modes at Γ. One soft mode can dominate that part in a cell, so these are medians over every cell.", "known_error": "These weren't themselves checked against measurements. In 356 oxide cells both constants were a median 2% above those of a method in VASP, whose static constant erred by about 25% against measured oxides. That one was 1.6 to 1.8 times too high for five of nine films with much La or Zr, and only 0.4 to 0.6 of the four highest measured constants, those of Nb₂O₅, SrTa₂O₆, LaLuO₃ and a bismuth borate.", "electronic_dielectric_constant": 3.15, "static_dielectric_constant": 12.6, "mean_born_charges_e": {"Al": 2.73, "La": 3.98, "O": -2.0, "Si": 3.16}}, "run_times": ["r²SCAN+rVV10 relaxation, perturbation theory with a field and Allen–Feldman sums in our DFT code, 6 runs (99 to 102 atoms): 464 to 633 s each on 16 vCPUs (AMD EPYC)."]}